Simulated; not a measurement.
{"formula": "SrZr5N7", "space_group": "Cmcm", "property": "plasma frequency and Fermi velocity", "method": {"name": "r²SCAN", "program": "The DFT code and BoltzTraP2 26.3.1", "known_error": "In our tests on 28 metals, its plasma frequencies missed the measured ones by 13% in the median and were mostly too high, most of all in the magnets Fe and FeSn, at 1.7 and 2.6 times the measured."}, "notes": ["BoltzTraP2 interpolated the bands from 342 irreducible k-points. The sums over the Fermi surface are at 300 K, without spin–orbit coupling. The plasma frequency is Drude's, unscreened. All electrons are taken to have one mean free path λ, which isn't calculated. Correlations that make electrons heavier are left out."], "values": {"plasma_frequency_eV": 2.36, "rms_fermi_velocity_1e5_m_per_s": 4.59, "resistivity_times_mean_free_path_1e-16_ohm_m2": 48.7, "lowest_plasma_frequency_eV": 0.45, "highest_plasma_frequency_eV": 3.73, "resistivity_times_mean_free_path_along_best_axis_1e-16_ohm_m2": 20.9, "resistivity_times_mean_free_path_along_worst_axis_1e-16_ohm_m2": 582}, "structure": {"cell": {"a": 3.229, "b": 10.808, "c": 19.725}, "sites": [["Sr", "4c", 0, 0.2183, 0.25], ["Zr", "4a", 0, 0, 0], ["Zr", "8f", 0, 0.2615, 0.5767], ["Zr", "8f", 0, 0.4725, 0.1548], ["N", "4c", 0, 0.5403, 0.25], ["N", "8f", 0, 0.0948, 0.102], ["N", "8f", 0, 0.1615, 0.6642], ["N", "8f", 0, 0.3644, 0.0328]], "relaxed_in": "r²SCAN", "starting_structure": "a calculated one from the Alexandria database"}, "ground_state": {"method": "r²SCAN", "program": "dft", "energy_above_hull_meV_per_atom": 0, "magnetic_order": "none"}, "notes_on_the_results": {"notes": ["The plasma frequency is 3.73 eV along a, 1.62 along b and 0.45 along c, with a root mean square of 2.36. On their own k-mesh, these sums have 0.13 states per eV and atom at the Fermi level.", "The resistivity times λ is 20.9 × 10⁻¹⁶ Ω m² along a, 83.8 along b and 582 along c, with a harmonic mean of 48.7."]}, "run_times": {"this_property": ["r²SCAN single point with band energies, 5 runs (26 atoms, 160 k-points): from 25 s (bands at 132 k-points) to 74 s (bands at 320 k-points) on 16 vCPUs (AMD EPYC), summing to 3.6 min.", "BoltzTraP2, band interpolation and Boltzmann transport, 3 runs (26 atoms, 4 bands): from 3 s (72 irreducible k-points) to 3 s (342 irreducible k-points) on 4 vCPUs (AMD EPYC), summing to 9 s.", "Together these used 58 vCPU-minutes."]}}